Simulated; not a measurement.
{"formula": "Pb8MnFe2F24", "space_group": "P2_1/c", "property": "orbital make-up of the electronic states", "method": {"name": "r²SCAN+U (U = 1.7 eV on Mn and 2.5 eV on Fe), with Löwdin's projections of the states", "program": "our DFT code", "known_error": "In our tests on eleven compounds of Cr to Ni, VASP's U, which acts on other orbitals than our DFT code's, gave the d states 1 to 9 points more of the valence edge, in one made the lowest empty state another band's, and moved the d states' centre up by up to 0.4 eV and the anion's p down by up to 0.6 in the five where those were compared, while another choice of orbitals often changes a share by 10 to 60% of itself."}, "notes": ["Our DFT code projects the states on free atoms' orbitals, made orthogonal by Löwdin's method, and our own script averages over energy, so counts and shares are approximate.", "A shell's centre is the mean energy of the middle 80% of its filled states, over all its element's atoms, and its marks are the means around their 10% and 90% points. Its count includes its share of the bonds, so a formally empty shell has one too.", "What a shell has below the lowest energy that is counted, as in the 2s bands of N, O and F, is left out, so its count can be short.", "Energies are from the valence-band top, and states are counted down to −12 eV, or −17 for Pb 6s. A shell may have gaps between its marks, so its centre is a mean and needn't be a level. Weight in a distant band can pull a mark far out, and the centre too.", "The U lowers the filled states of the shell that it acts on and raises the empty ones, so these figures depend on its size.", "The shares of the highest filled and the lowest empty state are means over any states that are degenerate with them. Those within 0.3 eV can differ, since a flatter band nearby can outweigh that state.", "The rest of the states lies in shells that aren't named, such as most elements' outer s, or in no orbital, as between the atoms. Most metals' empty p shells aren't projected on, so their neighbours' counts and shares take in part of that weight.", "These states are calculated without spin–orbit coupling, which would split Pb 6p.", "The remaining notes are on the crystal's structure and ground state.", "In our tests on five chlorides and bromides, the gap in r²SCAN with a U was up to 1.5 eV too narrow. We have tested no fluoride, whose gap may be several eV too narrow.", "r²SCAN+U can choose the wrong magnetic order, or give one to a crystal that really has none."], "caution": "The crystal's structure or ground state is in some doubt; see the notes after the results.", "structure": {"cell": {"a": 9.394, "b": 5.63, "c": 20.142, "beta": 104.83}, "sites": [["Pb", "4e", 0.0969, -0.001, 0.8217], ["Pb", "4e", 0.1737, 0.0257, 0.6316], ["Pb", "4e", 0.3593, 0.5255, 0.7759], ["Pb", "4e", 0.439, 0.5029, 0.5878], ["Mn", "2a", 0, 0, 0], ["Fe", "4e", 0.2526, 0.5013, 0.9538], ["F", "4e", 0.1087, 0.6856, 0.9869], ["F", "4e", 0.1288, 0.2164, 0.9508], ["F", "4e", 0.1263, 0.7415, 0.2266], ["F", "4e", 0.1305, 0.246, 0.2282], ["F", "4e", 0.1355, 0.5708, 0.8603], ["F", "4e", 0.1402, 0.0577, 0.0959], ["F", "4e", 0.3427, 0.0713, 0.5491], ["F", "4e", 0.3564, 0.561, 0.321], ["F", "4e", 0.3687, 0.7125, 0.457], ["F", "4e", 0.3782, 0.1818, 0.4114], ["F", "4e", 0.3892, 0.2396, 0.6836], ["F", "4e", 0.3915, 0.7485, 0.1806]], "relaxed_in": "r²SCAN+U (U = 1.7 eV on Mn and 2.5 eV on Fe)", "starting_structure": "a measured one from the Crystallography Open Database"}, "values": {"filled_shells": {"Pb 6s": {"electrons_per_atom": 1.9, "centre_eV": -5.84, "lower_mark_eV": -8.1, "upper_mark_eV": -1.9}, "Pb 6p": {"electrons_per_atom": 0.7, "centre_eV": -4.77, "lower_mark_eV": -5.8, "upper_mark_eV": -2.9}, "Mn 3d": {"electrons_per_atom": 5.1, "centre_eV": -1.8, "lower_mark_eV": -5.1, "upper_mark_eV": -0.1}, "Fe 3d": {"electrons_per_atom": 5.5, "centre_eV": -7.05, "lower_mark_eV": -8.4, "upper_mark_eV": -3.2}, "F 2p": {"electrons_per_atom": 5.6, "centre_eV": -4.21, "lower_mark_eV": -6.2, "upper_mark_eV": -2.8}}, "shares_within_0.3_eV_of_the_valence_band_top_percent": {"Mn 3d": 67, "F 2p": 27, "Fe 3d": 2, "Pb 6p": 1, "the rest": 3}, "shares_within_0.3_eV_of_the_conduction_band_bottom_percent": {"Fe 3d": 92, "F 2p": 7, "Pb 6p": 1}, "shares_of_the_highest_filled_state_percent": {"Mn 3d": 67, "F 2p": 28, "Fe 3d": 1, "the rest": 3}, "shares_of_the_lowest_empty_state_percent": {"Fe 3d": 93, "F 2p": 6, "Pb 6p": 1}, "other_spins_edge_below_the_valence_band_top_eV": 1.65, "other_spins_edge_above_the_conduction_band_bottom_eV": 1.83, "top_and_bottom_have_opposite_spins": false}, "ground_state": {"method": "r²SCAN+U", "program": "our DFT code", "energy_above_hull_meV_per_atom": 0, "magnetic_order": "ferrimagnetic", "kind_of_order_is_decided_in_this_method": false}, "notes_on_the_results": {"notes": ["The remaining notes are on the crystal's structure and ground state.", "The magnetic order is undecided, since the lowest states are too close to rank with confidence."]}, "run_times": {"this_property": ["Our DFT code, r²SCAN+U single point with density of states (70 atoms, 45 k-points, 180-point k-mesh for the density of states, spin-polarised): 23 min on 16 vCPUs (Intel Xeon)."]}}